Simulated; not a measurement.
{"formula": "Tl2O3", "space_group": "Ia-3", "property": "relaxed structure and ground state", "method": {"name": "BLYP", "program": "dft", "in_general": "The crystal is relaxed with density functional theory in a plane-wave PAW code, using BLYP, a GGA functional, with spin. DFT starts from a learned potential's guess (PET-MAD or PET-OMat) where that lies near the starting structure, and from the starting structure too where the guess goes far. A few collinear magnetic orders are tried wherever a moment survives, and the relaxation keeps the starting symmetry unless such an order lowers it. All this is at 0 K, for perfectly ordered crystals, without zero-point energy, spin–orbit coupling, a Hubbard U or long-range dispersion forces."}, "structure": {"cell": {"a": 10.923}, "sites": [["Tl", "8a", 0, 0, 0], ["Tl", "24d", 0.2824, 0, 0.25], ["O", "48e", 0.0959, 0.1373, 0.634]], "relaxed_in": "BLYP", "starting_structure": "a measured one from the Crystallography Open Database", "before_relaxation": {"space_group": "Ia-3", "cell": {"a": 10.536}, "sites": [["Tl", "8a", 0, 0, 0], ["Tl", "24d", 0.2843, 0, 0.25], ["O", "48e", 0.1069, 0.1482, 0.6397]]}}, "values": {"volume_Å3_per_atom": 16.29, "density_g_per_cm3": 9.31, "formation_energy_eV_per_atom": -0.613, "band_gap_eV": 0.0, "magnetic_order": "none"}, "measured": ["Measured at an unlisted temperature: a = 10.536 Å (Berastegui et al., Solid State Sciences 6, 433, 2004; COD 1535188). The relaxed volume is 11.4% larger. In the measured cell, the relaxed fractional coordinates put every atom within 0.18 Å of its measured place. One Tl atom's 6 nearest O in the measured crystal lie at a mean of 2.42 Å, and in the relaxed one the same atoms lie at a mean of 2.34 Å. Either the calculation or the measurement may be at fault, since published coordinates are often much less sure than the cell."], "notes_on_the_results": {"notes": ["Relaxed Tl₂O₃: space group Ia-3, 40 atoms in the primitive cell, 16.29 Å³ per atom, 9.31 g/cm³", "Neighbours: Tl1 has 6 O at 2.34 Å [TlO₆ octahedron, angles 80 to 100°]. Tl2 has 6 O (2 at 2.29, 2 at 2.37 and 2 at 2.40 Å). O has 4 Tl at 2.29 to 2.40 Å. The shortest Tl–Tl distance is 3.62 Å.", "DFT ends in this structure both from the starting structure and from a learned potential's guess.", "Formation energy: −0.613 eV per atom, from hcp Tl (space group P6_3/mmc) and O₂ molecules.", "Magnetism: no moments survive from a start with parallel spins.", "Band gap (BLYP): none, or under 0.05 eV, as the valence and conduction bands touch or nearly do. The density of states at the Fermi level, averaged over about 0.1 eV, is 0.11 per eV per atom."]}, "run_times": {"this_calculation": ["The learned potential PET-MAD, first guess at the structure, which DFT may not use (40 atoms): 13 s on 4 vCPUs (Intel Xeon).", "BLYP single point, 4 runs (40 atoms, 3×3×3 k-mesh): from 7 s (light settings) to 15 s (spin-polarised) on 4 vCPUs (AMD EPYC), summing to 49 s.", "BLYP single point (40 atoms, 6×6×6 k-mesh): 16 s on 16 vCPUs (AMD EPYC).", "BLYP relaxation, 2 runs (40 atoms): 10 s (3×3×3 k-mesh, 5 steps) and 16 s (4×4×4 k-mesh, 6 steps) on 16 vCPUs.", "BLYP single point with band energies (40 atoms, 5×5×5 k-mesh, bands at 38 k-points): 19 s on 16 vCPUs (AMD EPYC).", "Together these used 20 vCPU-minutes."]}}